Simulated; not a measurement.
{"fragment": "Ti(N(CH3)2)2Cl2", "formula": "TiC4H12N2Cl2", "face": "TiN(100)", "about": "Part of a network of reactions for the thermal atomic layer deposition of TiN on itself. The slab was cut from the crystal at rev-vdW-DF2's lattice (a = 4.230 Å), and is 6.4 Å thick, with its lowest 50% of atoms held and N and Ti outermost. In rev-vdW-DF2 it had the lowest surface energy of 6 endings with the film's own formula, of 6 low-index faces that aren't polar, each in its smallest cell. In rev-vdW-DF2's tests of this slab with Cl, CO and an adatom, a finer k-mesh than the energies' moved an energy of adsorption by up to 0.03 eV (1.4%), a wider cell (where the site was the same) by 0.010 eV (0.5%), and more held layers by 0.12 eV (6.2%), where the percentages are of those energies' mean size. Its low work function can bring the program's warning of density in the vacuum, but 7.5 Å more vacuum moved the energies of NH₃, NH₂ and Br by under 0.001 eV (0.1% of their binding). Vibrations are taken on a rigid slab, so by the reduced mass the stretch of a bond to one of its N, other than H's, can be a quarter or more too low.", "method": "Plane-wave PAW DFT. rev-vdW-DF2 made the structures and vibrations, from starts that learned potentials proposed, and r²SCAN+rVV10, optB88-vdW and RPBE are single points on those structures. optB88-vdW is close kin to rev-vdW-DF2, so their agreement shows little, and RPBE has no dispersion, so it binds large fragments too weakly. A star marks what is adsorbed. Each fragment is alone in its cell on a clean face, where a film that grows is crowded and rough. Energies are electronic, with no zero-point energy unless they say so. The slab is Ti48N48, with its lowest 48 atoms held, in a cell of 1.07 nm² by 25 Å, with a dipole correction. Its k-mesh is 2×2 shifted for structures and 3×3 for energies, which are extrapolated from a Gaussian smearing of 0.2 eV. Each energy had a search for lower electronic states. rev-vdW-DF2's also tested for a magnet, and the other methods have spin only where it found one. Free molecules and solids were relaxed in rev-vdW-DF2 too, in cells and meshes of their own, and each method has one cutoff for them and the slab. Atoms count as bonded within 1.22 times the sum of their covalent radii plus 0.1 Å, and hollows of different stacking aren't told apart. Wavenumbers are with the slab held still, so by the reduced mass the stretch of a bond to one of its atoms is too low, by up to about half where that atom is much the lighter.", "search": "The learned potential PET-MAD relaxed 112 starts, which were made by bringing the free molecule down onto the face, and as that could put its centre on the slab, 72 more that were docked. It then tried 96 changes to the lowest. Another learned potential relaxed 144 more starts. DFT relaxed 2 of the proposed structures.", "known_errors": ["Against 9 binding energies of H, O and small molecules on Ru, Rh and Ir, derived from measurements, the mean absolute error was 0.33 eV (29% of the mean size) in rev-vdW-DF2, 0.49 (43%) in r²SCAN+rVV10, 0.33 (29%) in optB88-vdW and 0.29 (25%) in RPBE. In rev-vdW-DF2, all of them were too strong. RPBE's error is mostly that of NH₃ and two alkanes, which it binds too weakly or not at all. In rev-vdW-DF2, 7 differences between them of over 0.2 eV (0.61 on average) were 25% off, and 100% had the right sign. So rev-vdW-DF2 missed our pass mark (0.2 eV and 25%, with differences under 50% off and 85% right in sign). Trends between faces are barely tested. No measured case had a halogen, a precursor or a large ligand, or was on Mo or a compound.", "In all 26 whole reactions that were checked against tabulated enthalpies (of metal halides, carbonyls and RuO₄), all four methods put the way from the gaseous precursor to the film too far uphill, by a mean 1.6 to 1.9 eV a molecule (47% to 57% of the mean size). Their spread doesn't show this error, and how it's shared among the steps is unknown.", "A random 75 early fragments were searched again, about three times as hard and from another seed. In rev-vdW-DF2 that found a state over 0.1 eV lower (3% of a mean formation energy) in 6 of them, by at most 0.8 eV. The larger ones among them had had about 50 to 65 starts on PET-MAD, where later ones have 112."], "adsorption_energy_eV": {"reaction": "Ti(N(CH3)2)2Cl2(g) → Ti(N(CH3)2)2Cl2*", "rev-vdW-DF2": -3.38, "r²SCAN+rVV10": -3.93, "optB88-vdW": -3.62, "RPBE": -0.64, "range": "3.29 eV, 114% of their mean size (0.55 eV without RPBE)", "signs": "agree"}, "formation_energy_eV": {"reaction": "Ti(solid) + 4 CH4(g) + 2 NH3(g) + 2 HCl(g) → Ti(N(CH3)2)2Cl2* + 6 H2(g)", "rev-vdW-DF2": -3.34, "r²SCAN+rVV10": -3.62, "optB88-vdW": -3.88, "RPBE": 0.4, "range": "4.28 eV, 152% of their mean size (0.54 eV without RPBE)", "signs": "differ, but only by RPBE's"}, "desorption": {"about": "Whole, by detailed balance with an ideal gas, assuming that every collision sticks with no barrier, on 15 sites a nm². It may react sooner. The adsorbate's atoms vibrate harmonically on a rigid slab, with imaginary modes and those under 50 cm⁻¹ raised to that, which understates the entropy of what is loosely bound.", "°C": [200, 300, 400], "rev-vdW-DF2_zero_point_change_on_adsorbing_eV": 0.09, "free_energy_of_adsorption_at_10_Pa_eV": {"rev-vdW-DF2": [-1.55, -1.17, -0.8], "r²SCAN+rVV10": [-2.1, -1.73, -1.36], "optB88-vdW": [-1.79, -1.42, -1.05]}, "log10_rate_constant_per_s": {"rev-vdW-DF2": [-12.7, -6.6, -2.3], "r²SCAN+rVV10": [-18.6, -11.5, -6.5], "optB88-vdW": [-15.3, -8.7, -4.2], "range": [5.9, 4.9, 4.2]}, "unbound_at_this_structure_or_too_weakly_bound_for_a_rate_in": ["RPBE"]}, "in_rev-vdW-DF2": {"bonded": "Ti to 1 N and 4 Ti; N to 1 Ti (×2); Cl to 1 Ti (×2)", "bonds_to_the_slab_Å": {"Ti1–N(s)": [1.94], "Ti1–Ti(s)": [2.95, 2.95, 3.0, 3.0], "N6–Ti(s)": [2.22], "N15–Ti(s)": [2.22], "Cl20–Ti(s)": [2.56], "Cl21–Ti(s)": [2.56]}, "own_bonds_Å": {"Ti1–N6": 2.2, "C2–N6": 1.48, "N6–C7": 1.48, "Ti1–N15": 2.2, "C11–N15": 1.48, "N15–C16": 1.48, "Ti1–Cl20": 2.37, "Ti1–Cl21": 2.37}, "bader_charge_e": -0.78, "bader_charges_e": {"Ti1": 1.73, "C2": 0.3, "N6": -1.15, "C7": 0.3, "C11": 0.3, "N15": -1.15, "C16": 0.3, "Cl20": -0.67, "Cl21": -0.67}, "work_function_eV": {"clean": 3.17, "with_it": 3.53}, "d_band_centre_of_the_bonded_atoms_when_clean_eV": 0.79, "largest_move_of_a_slab_atom_Å": 0.18, "wavenumbers_cm-1": "81 87 91 145 149 157 163 171 181 199 201 215 238 255 265 268 275 298 305 321 326 360 365 413 426 516 518 898 907 1005 1006 1060 1061 1083 1086 1107 1110 1190 1191 1367 1367 1394 1395 1420 1421 1439 1439 1440 1441 1451 1455 2815 2817 2822 2825 2892 2895 2896 2897 3063 3064 3069 3070", "poses_and_their_eV_above_it_on_the_structures_mesh": [["Ti to 1 N and 4 Ti; N to 1 Ti (×2); Cl to 1 Ti (×2)", 0.0], ["Ti to 1 N and 4 Ti; N to 1 Ti; Cl to 1 Ti (×2)", 0.59]], "structure_Å": "Ti1 0.00 0.00 2.01; C2 0.57 3.07 2.80; H3 0.29 4.12 2.56; H4 0.60 3.00 3.90; H5 1.57 2.87 2.41; N6 -0.43 2.15 2.23; C7 -1.72 2.61 2.80; H8 -2.56 2.03 2.41; H9 -1.72 2.53 3.90; H10 -1.87 3.68 2.55; C11 1.72 -2.61 2.80; H12 1.87 -3.68 2.55; H13 1.72 -2.53 3.90; H14 2.56 -2.03 2.41; N15 0.43 -2.15 2.23; C16 -0.57 -3.07 2.80; H17 -1.57 -2.87 2.41; H18 -0.29 -4.12 2.56; H19 -0.60 -2.99 3.90; Cl20 2.27 0.46 2.52; Cl21 -2.27 -0.46 2.52; Ti(s) -0.43 2.13 0.02; Ti(s) 2.15 0.43 -0.04; Ti(s) -2.15 -0.43 -0.04; Ti(s) 0.42 -2.13 0.02; N(s) 0.00 0.00 0.07"}, "run_times": ["a search for a fragment's poses with the learned potential PET-MAD (117 atoms): 1,546 s on 16 vCPUs (AMD EPYC).", "relaxations with a learned potential, and not DFT (117 atoms): 32 s on one shared H100.", "rev-vdW-DF2 relaxation of a slab, 3 runs (96 to 117 atoms): 72 to 241 s each on 16 vCPUs (AMD EPYC, Intel Xeon).", "rev-vdW-DF2 single point on a slab, with a search for lower electronic states, 3 runs (96 to 117 atoms): 53 to 1,088 s each on 16 vCPUs (AMD EPYC, Intel Xeon).", "r²SCAN+rVV10 single point on a slab, with a search for lower electronic states, 2 runs (96 to 117 atoms): 141 to 401 s each on 16 vCPUs (AMD EPYC, Intel Xeon).", "optB88-vdW single point on a slab, with a search for lower electronic states, 2 runs (96 to 117 atoms): 53 to 138 s each on 16 vCPUs (AMD EPYC).", "RPBE single point on a slab, with a search for lower electronic states, 2 runs (96 to 117 atoms): 82 to 125 s each on 16 vCPUs (Intel Xeon).", "rev-vdW-DF2 force constants of an adsorbate by finite differences in the DFT code, 4 runs (117 atoms): 513 to 922 s each on 16 vCPUs (AMD EPYC, Intel Xeon)."]}